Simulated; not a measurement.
{"formula": "BaMoO4", "space_group": "I4_1/a", "property": "doping limits", "method": {"name": "r²SCAN supercells of the charged native defects, at one k-point, corrected for their size, and set against HSE06's band edges", "program": "VASP 6.6.1, with our DFT code for the band edges and the permittivity, and pydefect 0.10.1 for the correction", "known_error": "Where two crystals' limits differed by 0.75 eV or more, the one with the lower value had reached the higher measured carrier density in 26 of 26 p-type pairs, mostly against three oxides, and 36 of 47 n-type ones, and in wide gaps the limits can be too hopeful by 0.7 eV or more."}, "notes": ["The limits are from vacancies of Ba, Mo and O; the vacancy of a whole MoO₄ ion; interstitial Ba, Mo and O; the antisites O on Ba, O on Mo, Ba on O, Mo on O and Mo on Ba. Net charges are in brackets, with any spin. With its electrons paired, each is taken at its usual charges, or, if it has none, at growing charges of both signs, up to one that is too great for it, and beyond 4 only as far as its ions' full charges lead. Unpaired electrons are tried where one of those states has a level for them. A listed state needn't be the defect's stable one anywhere in the gap, and at a high charge may include carriers that the host traps beside it. No molecular ion was calculated as an interstitial. The supercell has 60 atoms, and its images lie 10.9 Å apart. There, at one mean-value k-point, away from Γ, VASP relaxed 67 defect structures with PBEsol, and then, with r²SCAN, each defect's best at each charge that it held. A relaxation stops, often at its first step in the second functional, once it is predicted to gain under 4 meV more in the first or 8 meV in the second, and that gain is counted. One that runs out of steps may have up to 50 meV left. The size correction (after Kumagai and Oba) uses a static permittivity of 8.0 to 10.2 by axis.", "A limit is the Fermi level at which the first of these native defects costs nothing, and says nothing of whether a dopant dissolves or is shallow.", "Aligned by the mean electrostatic potential, HSE06's valence-band top lies 0.71 eV below r²SCAN's, and its conduction-band bottom 0.38 eV above r²SCAN's, whose gap is 4.49 eV with the supercell's settings. HSE06 can make a gap this wide too narrow, and both limits too hopeful. In our tests the limits were up to 0.7 eV too hopeful in main-group oxides and nitrides, and the gaps fell shortest in salts, while those of titanates and a tantalate were about right. The chemical potentials are bounded by the crystal's competing phases, calculated in our DFT code with r²SCAN at 0 K, and by O₂ at 1000 K and 1 bar, with free energies from CODATA and the NIST-JANAF tables. Any lower form of its own formula is ignored.", "The remaining notes are on the crystal's structure and ground state.", "In a wide-gap oxide of Ti, V, Nb, Ta, Mo or W, the gap in r²SCAN is typically 0 to 15% below the measured edge of absorption, by our tests."], "caution": "Some of these results are doubtful; see the notes after them.", "values": {"host_band_gap_eV": 5.58, "p_type_limit_above_valence_band_eV": null, "n_type_limit_below_conduction_band_eV": 0.04, "growth_for_these_limits": "the best for each doping", "are_only_lower_bounds": true}, "structure": {"origin_choice": 2, "cell": {"a": 5.616, "c": 12.758}, "sites": [["Ba", "4a", 0, 0.25, 0.125], ["Mo", "4b", 0, 0.25, 0.625], ["O", "16f", 0.1208, 0.0177, 0.7025]], "relaxed_in": "r²SCAN", "starting_structure": "a measured one from the Crystallography Open Database"}, "ground_state": {"method": "r²SCAN", "program": "our DFT code", "energy_above_hull_meV_per_atom": 0, "magnetic_order": "none"}, "notes_on_the_results": {"notes": ["p-type limit: not settled, since the whole cell rearranged around Mo on Ba (4+), which might pin first. The structures that did settle put it at 1.49 eV or more, counted from the valence-band top into the gap. With the Fermi level at that value, the O vacancy (2+) costs nothing. This is with chemical potentials, counted from the elements at 0 K, of −7.23 eV for Ba, −4.93 eV for Mo and −1.10 eV for O, in equilibrium with O₂ gas at 1000 K and 1 bar and solid BaMo₃O₁₀ from the Materials Project.", "In that growth, with the Fermi level at the valence-band top, the formation energies, in the order in which the donors would pin it, are −2.99 eV for the O vacancy (2+), −2.38 eV for the MoO₄ vacancy (2+), 1.07 eV for interstitial Ba (2+), 0.62 eV for the O vacancy (+, spin 1/2), 2.33 eV for Mo on O (3+, spin 1/2), 4.22 eV for O on Ba (2+), 4.83 eV for Mo on O (2+), 7.97 eV for O on Mo (2+), 4.24 eV for O on Ba (+, spin 1/2), 5.10 eV for interstitial Ba (+, spin 1/2), 7.85 eV for Mo on O (+, spin 1/2) and 8.61 eV for O on Mo (+, spin 1/2). For interstitial Mo (6+), O on Ba (4+), Ba on O (2+), Ba on O (4+), Mo on O (4+), Mo on O (6+) and Mo on O (8+) there is only a rough estimate from PBEsol, by which each would pin the Fermi level later. Around the O vacancy (2+), one O atom nearby moves 2.6 Å, into the empty site (so that the vacancy is then on that atom's site), and then has 1 Mo at 1.73 Å.", "n-type limit: 0.04 eV, counted from the conduction-band bottom into the gap. With the Fermi level there, interstitial O (2−) costs nothing. By HSE06's edges that is too near the edge to tell whether n-type doping is hindered. This is in the growth that favours n-type doping most, with chemical potentials, counted from the elements at 0 K, of −2.66 eV for Ba, −0.48 eV for Mo and −3.36 eV for O, in equilibrium with solid Ba₂MoO₅ (structure by analogy) and solid BaMoO₃ from the Materials Project.", "In that growth, with the Fermi level at the conduction-band bottom, the formation energies, in the order in which the acceptors would pin it, are −0.09 eV for interstitial O (2−), 0.43 eV for the Ba vacancy (2−), 3.32 eV for the Mo vacancy (6−), 4.65 eV for the Mo vacancy (5−, spin 1/2), 4.76 eV for O on Ba (4−), 4.38 eV for O on Ba (3−, spin 1/2), 11.43 eV for O on Mo (7−, spin 1/2), 10.09 eV for O on Mo (6−), 9.92 eV for O on Mo (5−, spin 1/2), 2.18 eV for interstitial O (−, spin 1/2), 9.36 eV for O on Mo (4−), 5.21 eV for Mo on O (2−), 5.79 eV for O on Ba (2−), 9.51 eV for O on Mo (3−, spin 1/2), 6.51 eV for Ba on O (2−), 4.86 eV for Mo on O (−, spin 1/2), 5.55 eV for the Ba vacancy (−, spin 1/2), 12.16 eV for O on Mo (2−), 6.18 eV for Ba on O (−, spin 1/2), 8.34 eV for O on Ba (−, spin 1/2) and 14.47 eV for O on Mo (−, spin 1/2). Where a defect costs more at a greater charge, by these energies it never takes that charge with the Fermi level in the gap. For a lower form of O on Mo (6−) and O on Mo (8−) there is only a rough estimate from PBEsol, by which each would pin the Fermi level later. Interstitial O (2−) has 2 Mo at 1.87 to 2.62 Å and 1 Ba at 2.72 Å, and 3 O atoms have moved 0.8 to 0.9 Å off their sites.", "O on Mo (4+) and O on Mo (3+) are left out, since each doesn't hold that charge here, and takes electrons from the valence band or from distant atoms. Interstitial O (3−), Ba on O (4−), Mo on O (4−) and Mo on O (3−) are left out, since each doesn't hold that charge here, and gives electrons to the conduction band or to distant atoms. Whether a defect holds a charge was tested only in PBEsol or r²SCAN, so a state that is left out might be held with the Fermi level between r²SCAN's band edge and HSE06's. The n-type limit lies beyond r²SCAN's own band edge, so such a state could pin the Fermi level sooner. A hole or an electron in a wide orbital that is made of a band's own states is taken to move with that band's edge from r²SCAN to HSE06. The formation energies above include that change, which is 0.71 eV for the Ba vacancy (−, spin 1/2).", "A self-trapped electron in the perfect crystal, which isn't counted here, costs nothing with the Fermi level 0.88 eV below the conduction-band bottom, so by this method it pins the Fermi level there first.", "The remaining notes are on the crystal's structure and ground state.", "Learned potentials relaxed some other structures of this formula and put them higher, and DFT didn't calculate them, so one may still be lower."]}, "run_times": {"this_property": ["Our DFT code, r²SCAN single point (12 atoms, 4×4×4 k-mesh): 4 s on 4 vCPUs (AMD EPYC).", "Our DFT code, HSE06 single point with band energies (12 atoms, 32 k-points, bands at 1 k-point): 16 s on 16 vCPUs (AMD EPYC).", "Our DFT code, r²SCAN single point with band energies (12 atoms, 5×5×5 k-mesh, bands at 4 k-points): 7 s on 4 vCPUs (Intel Xeon).", "Our DFT code, r²SCAN DFPT Γ-point phonons, permittivity and Born charges with their ground state (12 atoms, 4×4×4 k-mesh, 4×4×4 k-mesh for the density and further k-points of its own for the field's response): 12 s on 16 vCPUs (AMD EPYC).", "pydefect, finite-size charge corrections, 102 runs: 1 to 3 s each on 4 vCPUs, summing to 3.8 min.", "Its runs, timed or not, include those on the perfect crystal, and any on an element, but not those behind its hull of competing phases."]}}